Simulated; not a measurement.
{"formula": "Ag3WBr2Cl6", "space_group": "C2/m", "property": "magnetic ground state among collinear orders", "method": {"name": "r²SCAN+U+rVV10 (U = 3 eV on W)", "program": "dft", "known_error": "On oxides and halides with a U in our tests, it told rightly whether a magnet has a net moment or is an antiferromagnet in 158 of 184, missed measured ordered moments by 0.3 μB on average, and gave an order to 10 of 11 that really have none. Its competing phases and elements may have used any of our builds. Put on one zero, their energies agreed within 0.13 meV per atom in nine of ten, but about one magnetic run in fifty ended in another state."}, "notes": ["The moments are spins alone, and a site's is that within a sphere whose radius is about 0.4 of its atom's shortest bond. That holds only a third to three quarters of a 4d or 5d ion's spin.", "A label such as Ag1 counts that element's sites, in the structure's order.", "The values with spin–orbit coupling rest on a further run, with no atom moved and the spins started along c. All the others leave it out.", "The polarisation is averaged over about 0.1 eV.", "The magnetic orders were compared without spin–orbit coupling, which is strong on W, and can change which is lowest."], "caution": "Some of these results are doubtful; see the notes after them.", "structure": {"cell": {"a": 13.966, "b": 7.353, "c": 5.79, "beta": 94.07}, "sites": [["Ag", "2a", 0, 0, 0], ["Ag", "4f", 0.25, 0.25, 0.5], ["W", "2d", 0, 0.5, 0.5], ["Br", "4i", 0.1773, 0, 0.2152], ["Cl", "4i", 0.3657, 0, 0.7389], ["Cl", "8j", 0.0775, 0.2714, 0.7326]], "relaxed_in": "r²SCAN+U+rVV10 (U = 3 eV on W)", "starting_structure": "a calculated one from the Alexandria database"}, "values": {"magnetic_order": "ferromagnetic", "kind_of_order_is_decided_in_this_method": true, "net_moment_μB_per_formula_unit": 1.0, "magnetisation_T": 0.039, "site_moments_μB": {"Ag1": -0.07, "Ag2": -0.12, "W": 1.14, "Br": -0.1}, "spin_polarisation_at_fermi_level_percent": 100, "whole_band_gap_of_the_insulating_spin_eV": 2.02, "with_spin_orbit": {"sizes_of_spin_moments_μB": {"W": 1.1}, "net_spin_moment_μB_per_formula_unit": 0.97}, "without_it_on_the_same_k_points": {"sizes_of_spin_moments_μB": {"W": 1.13}, "net_spin_moment_μB_per_formula_unit": 1.0}, "list_of_orders": [{"order": "parallel spins", "energy_meV_per_magnetic_atom": 0}, {"order": "spins opposed in all of the W–W pairs at 5.79 Å, none at 7.35 Å and none at 7.89 Å", "energy_meV_per_magnetic_atom": 6.5}, {"order": "spins opposed in none of the W–W pairs at 5.79 Å, half at 7.35 Å and 1/4 at 7.89 Å", "energy_meV_per_magnetic_atom": 25}, {"order": "spins opposed in all of the W–W pairs at 5.79 Å, all at 7.35 Å and half at 7.89 Å", "energy_meV_per_magnetic_atom": 43}]}, "ground_state": {"method": "r²SCAN+U+rVV10", "program": "dft", "energy_above_hull_meV_per_atom": 16}, "notes_on_the_results": {"notes": ["By their coarse meshes of k-points, the list's energies can be several meV off.", "This is the lowest state found from 19 collinear starts. The list's distances and energies, per W, are from rougher runs with fewer k-points, on the structure relaxed from parallel spins. With the full k-points, and relaxed only where that promised a gain, the best other state lies 5.5 meV per W higher. The list leaves out further states, from +49 up.", "The electrons with a U may settle in several states, and this is the lowest that a search found in this cell.", "The ground state's Fermi level lies about 0.5 eV below a gap of about 0.4 eV, with 1 hole between them for every 12 atoms. It is a half-metal, with its gap in the minority spin.", "The crystal comes out as a metal with its U, which suits insulators: a U favours moments, and an order of charges or orbitals that would open a gap can be missed."]}}